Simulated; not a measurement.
{"formula": "C14H16N2S", "space_group": "P-1", "property": "effective masses", "method": {"name": "r²SCAN+rVV10 without spin–orbit coupling or phonons, as the bare bands' conductivity masses, averaged over each edge's carriers at 300 K", "program": "The DFT code and BoltzTraP2 26.3.1"}, "notes": ["A carrier's mass is the harmonic mean over directions.", "The distance to the next band is the least at one k-point, among the states within 0.1 eV of the edge.", "Values are capped at 50 mₑ. A heavier mass is only rough, and the interpolation's noise can make it far too light.", "Coordinates of k are in the reciprocal axes of the conventional cell.", "The remaining notes are on the crystal's structure and ground state.", "In a crystal of molecules, the gap in r²SCAN+rVV10 was typically 35 to 45% narrower than by G₀W₀ in our tests."], "structure": {"cell": {"a": 5.672, "b": 10.254, "c": 11.731, "alpha": 64.99, "beta": 78.19, "gamma": 88.48}, "sites": [["C", "2i", 0.0185, 0.3933, 0.363], ["C", "2i", 0.0018, 0.826, 0.8845], ["C", "2i", 0.0161, 0.0367, 0.6626], ["C", "2i", 0.0422, 0.2991, 0.3045], ["C", "2i", 0.1253, 0.897, 0.7387], ["C", "2i", 0.1477, 0.7996, 0.6711], ["C", "2i", 0.1957, 0.6102, 0.5524], ["C", "2i", 0.2102, 0.8927, 0.9146], ["C", "2i", 0.3274, 0.7983, 0.0206], ["C", "2i", 0.3606, 0.8028, 0.5853], ["C", "2i", 0.3572, 0.9282, 0.7764], ["C", "2i", 0.3851, 0.7091, 0.5265], ["C", "2i", 0.3831, 0.8332, 0.1121], ["C", "2i", 0.4693, 0.3931, 0.8867], ["H", "2i", 0.0006, 0.7084, 0.9262], ["H", "2i", 0.003, 0.1091, 0.7102], ["H", "2i", 0.1268, 0.0933, 0.5656], ["H", "2i", 0.1798, 0.1436, 0.0885], ["H", "2i", 0.164, 0.9847, 0.3474], ["H", "2i", 0.1666, 0.471, 0.3405], ["H", "2i", 0.2083, 0.3057, 0.2364], ["H", "2i", 0.161, 0.9907, 0.9264], ["H", "2i", 0.2162, 0.5359, 0.5078], ["H", "2i", 0.2589, 0.5534, 0.7993], ["H", "2i", 0.3471, 0.93, 0.1255], ["H", "2i", 0.3737, 0.5708, 0.9204], ["H", "2i", 0.4443, 0.0367, 0.7206], ["H", "2i", 0.5116, 0.8767, 0.5673], ["H", "2i", 0.4906, 0.849, 0.7783], ["H", "2i", 0.4462, 0.2884, 0.5381], ["N", "2i", 0.3678, 0.5188, 0.8626], ["N", "2i", 0.408, 0.6691, 0.0229], ["S", "2i", 0.4507, 0.2976, 0.7947]], "relaxed_in": "r²SCAN+rVV10", "starting_structure": "a measured one from the Crystallography Open Database"}, "values": {"electron_mass_mₑ": 4.4, "electron_masses_by_direction_mₑ": {"along a": 1.5, "at 8° from b": "over 50", "at 8° from the normal to the ab plane": "over 50"}, "electron_density_of_states_mass_mₑ": 8.7, "effective_density_of_conduction_states_at_300_K_per_cm3": 6.5e+20, "conduction_bottom_at": "near k = (0.05, −0.08, 0)", "distance_to_the_next_conduction_band_eV": 0.0, "hole_mass_mₑ": 6.6, "hole_masses_by_direction_mₑ": {"at 14° from b": 3.3, "at 16° from a": 6.5, "normal to the ab plane": "over 50"}, "hole_density_of_states_mass_mₑ": 6.4, "effective_density_of_valence_states_at_300_K_per_cm3": 4e+20, "valence_top_at": "zone-boundary point k = (0.5, 0, 0)", "distance_to_the_next_valence_band_eV": 0.15}, "ground_state": {"method": "r²SCAN+rVV10", "program": "dft", "energy_above_hull_meV_per_atom": 170, "magnetic_order": "none"}, "notes_on_the_results": {"notes": ["Electrons, whose edge lies at a point near k = (0.05, −0.08, 0): 1.53 mₑ along a, 50 at 8° from b and 100 at 8° from the normal to the ab plane, with a harmonic mean of 4.40. Their density-of-states mass, with all bands and valleys, is 8.74 mₑ. At the edge's own wavevector, the next band lies 0.03 eV higher. Among the states within 0.1 eV of the edge, that vertical distance falls to zero.", "Holes, whose edge lies at the zone-boundary point k = (0.5, 0, 0): 3.31 mₑ at 14° from b, 6.54 at 16° from a and 710 normal to the ab plane, with a harmonic mean of 6.57. Their density-of-states mass, with all bands and valleys, is 6.36 mₑ. At the edge's own wavevector, the next band lies 0.29 eV lower. Among the states within 0.1 eV of the edge, that vertical distance falls to about 0.15 eV.", "The remaining notes are on the crystal's structure and ground state.", "Its volume ends 8% smaller than in the measured structure from which it began. The calculation leaves out thermal and zero-point expansion."], "on_the_method": {"known_error": "We have no test on crystals of molecules or on bands as narrow as its electrons' and holes', whose masses depend strongly on the functional, and whose real carriers often hop as small polarons."}}, "run_times": {"this_property": ["r²SCAN+rVV10 single point with band energies, 6 runs (66 atoms, 16 k-points): from 5 s (bands at 1 k-point) to 36 s (bands at 320 k-points) on 16 vCPUs, summing to 2.4 min.", "BoltzTraP2, band interpolation and Boltzmann transport (66 atoms, 6 bands, 566 irreducible k-points): 6 s on 4 vCPUs (AMD EPYC).", "Together these used 39 vCPU-minutes."]}}